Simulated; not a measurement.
{"formula": "Sr2Mg2GeSi", "space_group": "P-6m2", "property": "spin–orbit splittings at the band edges", "method": {"name": "r²SCAN with spin–orbit coupling", "program": "dft", "known_error": "In our tests on 11 semiconductors with no atom heavier than tellurium, r²SCAN's split-off energies were typically 5% under the measured ones (in Carrier and Wei, arXiv:cond-mat/0403409), while its gaps are usually too narrow, and its spin splittings have had only one test against measurement (Sakano et al., arXiv:1205.3005)."}, "notes": ["The bands, and so the gap, were made self-consistent with spin–orbit coupling, with no atom moved."], "caution": "Some of these results are doubtful; see the notes after them.", "values": {"r²SCAN_gap_without_the_coupling_eV": 0.17, "r²SCAN_gap_with_the_coupling_eV": 0.15, "valence_top_at": "Γ", "conduction_bottom_at": "M", "valence_split_off_energy_eV": 0.12, "valence_spin_splitting_meV": 0, "valence_spin_splitting_coefficient_α_eV_Å": "under 0.05", "conduction_spin_splitting_meV": 0, "conduction_spin_splitting_coefficient_α_eV_Å": 0.05}, "structure": {"cell": {"a": 4.631, "c": 8.719}, "sites": [["Sr", "2g", 0, 0, 0.2492], ["Mg", "1c", "1/3", "2/3", 0], ["Mg", "1f", "2/3", "1/3", 0.5], ["Ge", "1d", "1/3", "2/3", 0.5], ["Si", "1e", "2/3", "1/3", 0]], "relaxed_in": "r²SCAN", "starting_structure": "a calculated one from the Open Quantum Materials Database"}, "ground_state": {"method": "r²SCAN", "program": "dft", "energy_above_hull_meV_per_atom": 74, "magnetic_order": "none"}, "notes_on_the_results": {"notes": ["r²SCAN's gap with the coupling, 0.15 eV, is well under HSE06's with spin–orbit coupling, 0.27, which can make the spin splittings many times too large.", "Without the coupling, the valence edge at Γ has three levels within 56 meV. With it, the second pair of levels there lies 39 meV lower than the first, and the third 145 meV lower. That fits one threefold level which the crystal field has split, with a split-off energy of 118 meV, though the levels' orbitals weren't examined.", "Without the coupling, the conduction edge isn't a threefold level that lies clear of the other bands, so it gets no split-off energy.", "Spins at the valence edge: the band's two branches lie within 1 meV of each other. Near Γ they have no splitting that is linear in k, or one with a coefficient under 0.05 eV Å.", "Spins at the conduction edge: the band's two branches lie within 1 meV of each other. Near M they part by 2αk, with a linear coefficient α of 0.05 eV Å along [0 1 0] and next to nothing across it. The spins keep mostly to one axis, along [0 0 1]. Their component along it makes up 100% of their squared length, with each direction of k weighted by its splitting squared. Rashba's pattern makes up 46% of the spins' squared length, with the same weights.", "The remaining notes are on the crystal's structure and ground state.", "Another structure of this formula, one from OQMD in space group P4mm, lies 74 meV per atom below the crystal.", "In r²SCAN, a gap as narrow as this crystal's is often half the real one, or less."]}, "run_times": {"this_property": ["r²SCAN+SOC single point with band energies (6 atoms, 108 k-points, with a search for the band edges over many further k-points): 13 s on 16 vCPUs (AMD EPYC)."]}}